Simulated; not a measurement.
{"material": "amorphous Hf₆₆Y₂₉Al₅ oxide", "family": "amorphous high-κ oxides", "design": {"base": "Hf", "second": "Y", "second_percent": 29, "third": "Al", "third_percent": 5, "fourth": null, "fourth_percent": 0, "nitrogen": 0}, "nominal_atomic_percent": {"Al": 1.77, "Hf": 23.32, "O": 64.66, "Y": 10.25}, "method": "One cell of this glass, which learned potentials quenched from the melt and DFT then relaxed. One cell's values scatter about the glass's. Springs kept the hot anions from pairing. So fast a quench leaves more disorder than a real glass has, and the composition may really crystallise or unmix. VASP then calculated the cells in r²SCAN+rVV10 at one k-point, without spin. A cell counts as relaxed if no force is over 0.15 eV/Å. A learned potential proposes how the ions follow a strain or a field, and directions in which it slides are pinned. That can leave one cell's modulus a fifth too high. The moduli are Voigt's averages, an upper bound. Neighbours are counted within 1.32 times the cation's usual distance to its three nearest anions, and their means are over the cations. The mean bond length averages each kind of bond's median. The formation energy is from the elements' crystals and molecules, whose runs had their own cutoff and k-meshes, with no correction. The electrons' responses are plain r²SCAN's. The spectrum is of independent electrons on a finer mesh, with the empty bands raised by HSE06's shift. Tauc's line is fitted where α is 30,000 to 200,000 per cm, and no gap is given where it ends well below the cells' lowest transitions. The index is at 633 nm, from ε∞ in a finite field, with that spectrum's dispersion.", "check_against_measurements": {"summary": "Against measurements on dense films and bulk glasses of oxides and oxynitrides, this method's mean error, and its root-mean-square error in a change, were: density 1% low and 5% (45 cases); Young's modulus 18% low and 21% (29 cases); index 1% high and 3% (34 cases); dielectric constant κ 3% low and 37% (76 cases); Tauc gap 13% low and 23% (31 cases, and 1 with no value). Over amorphous materials of all sorts, they were 1% high and 2% for 50 bond lengths, and 1% high and 13% for 53 coordination numbers. No formation energy or thermal conductivity was compared.", "properties": {"density": {"bar": "met", "least_change_taken_as_resolved": "12%"}, "Young's modulus": {"bar": "missed, with an error in a change of 21% (23% among films), against a bar of 11% and 64% for predicting no change", "least_change_taken_as_resolved": "26%"}, "refractive index": {"bar": "missed, with an error in a change of 4.1% among films, against a bar of 3.5% and 19% for predicting no change", "least_change_taken_as_resolved": "7%"}, "dielectric constant κ": {"bar": "missed, with an error in a change of 37% (45% among films), against a bar of 15% and 90% for predicting no change", "least_change_taken_as_resolved": "57%"}, "Tauc gap": {"bar": "missed, with an error in a change of 23%, against a bar of 9% and 39% for predicting no change", "least_change_taken_as_resolved": "26%"}, "mean bond length": {"bar": "missed, with an error in a change of 2.7% among films, against a bar of 2% and 22% for predicting no change", "least_change_taken_as_resolved": "4%"}, "mean coordination number": {"bar": "missed, with an error in a change of 13% (15% among films), against a bar of 10% and 69% for predicting no change", "least_change_taken_as_resolved": "17%"}}}, "atoms_in_the_cell": {"Al": 2, "Hf": 23, "O": 64, "Y": 10}, "density_g_per_cm3": 7.911, "youngs_modulus_gpa": 125.197, "mean_coordination": 6.257, "mean_bond_length_angstrom": 2.153, "formation_energy_ev_per_atom": -3.732, "static_dielectric_constant": 18.212, "refractive_index": 2.037, "tauc_gap_ev": 5.362, "bulk_modulus_gpa": 114.759, "shear_modulus_gpa": 47.489, "electronic_dielectric_constant": 4.033, "hse06_gap_between_levels_at_gamma_ev": 5.371, "failures": [], "structure_from_the_learned_potential": {"cubic_cell_side_angstrom": 10.858, "positions_angstrom": {"Al": [[3.011, 2.009, 2.71], [1.779, 7.558, 2.169]], "Hf": [[0.81, 10.153, 3.797], [10.845, 1.373, 1.192], [2.191, 0.536, 8.977], [8.191, 6.151, 7.194], [8.297, 0.037, 9.817], [10.447, 8.438, 7.965], [4.154, 3.353, 7.819], [2.29, 9.249, 6.644], [4.934, 6.501, 6.004], [5.169, 1.518, 10.423], [7.44, 0.838, 2.484], [1.901, 1.774, 5.638], [2.125, 4.987, 4.05], [7.368, 9.311, 4.924], [4.909, 6.903, 2.006], [5.186, 6.41, 9.33], [7.878, 7.292, 10.399], [6.836, 4.211, 1.501], [2.127, 6.963, 10.1], [7.528, 6.021, 4.089], [9.457, 8.651, 1.93], [10.434, 6.852, 4.826], [9.787, 0.842, 6.828]], "O": [[1.911, 8.421, 0.608], [6.162, 10.851, 3.806], [7.138, 5.625, 9.111], [3.683, 8.124, 5.856], [5.924, 2.62, 8.798], [0.214, 5.437, 3.395], [8.403, 9.244, 0.219], [1.369, 9.423, 8.446], [4.754, 8.834, 1.987], [5.988, 7.345, 7.483], [9.114, 5.262, 5.251], [3.983, 10.672, 10.013], [0.744, 3.223, 0.98], [3.076, 6.605, 2.97], [3.132, 3.767, 2.63], [8.318, 9.851, 3.124], [9.531, 6.996, 0.675], [1.336, 6.034, 5.631], [6.666, 6.291, 0.971], [5.877, 9.947, 6.18], [3.853, 5.004, 5.14], [1.422, 6.007, 1.006], [2.457, 9.242, 3.037], [8.627, 7.703, 8.58], [8.169, 7.59, 5.643], [8.453, 4.102, 0.334], [4.034, 6.182, 0.236], [6.843, 0.835, 0.57], [6.461, 0.081, 8.924], [0.498, 6.969, 9.006], [6.064, 8.102, 9.978], [0.067, 0.873, 5.031], [1.361, 0.492, 10.758], [2.218, 4.992, 9.346], [10.679, 10.249, 1.971], [9.411, 4.601, 7.977], [3.594, 7.675, 8.838], [6.622, 5.301, 5.81], [6.558, 2.617, 2.832], [8.486, 10.427, 6.05], [0.324, 8.084, 3.179], [2.364, 3.267, 6.939], [9.649, 10.226, 8.438], [0.9, 1.189, 7.485], [8.416, 4.6, 2.878], [0.377, 8.884, 5.859], [5.871, 7.617, 4.252], [10.173, 6.769, 6.861], [8.483, 1.564, 8.262], [3.437, 10.697, 7.471], [2.385, 10.569, 5.147], [5.306, 3.529, 0.329], [8.601, 2.207, 5.826], [1.612, 0.947, 2.667], [3.325, 2.311, 9.445], [8.843, 7.288, 3.293], [5.184, 2.56, 6.325], [9.427, 1.362, 10.692], [3.565, 1.842, 4.358], [5.812, 5.241, 3.076], [1.069, 3.268, 4.603], [4.537, 5.266, 7.752], [3.947, 1.423, 1.341], [9.292, 1.758, 2.617]], "Y": [[2.82, 4.023, 0.367], [0.735, 5.118, 7.639], [9.665, 3.224, 4.284], [2.996, 10.235, 1.082], [4.387, 9.579, 4.16], [8.054, 3.489, 9.211], [5.137, 3.417, 4.347], [5.143, 9.344, 8.298], [6.712, 1.135, 6.886], [10.268, 5.04, 1.368]]}}, "structure_relaxed_by_dft": {"cubic_cell_side_angstrom": 10.842, "positions_angstrom": {"Al": [[2.986, 2.016, 2.701], [1.775, 7.571, 2.175]], "Hf": [[0.789, 10.155, 3.781], [10.832, 1.373, 1.162], [2.202, 0.52, 8.962], [8.151, 6.131, 7.197], [8.278, 0.042, 9.785], [10.43, 8.405, 7.959], [4.156, 3.345, 7.806], [2.274, 9.226, 6.641], [4.92, 6.484, 6.016], [5.156, 1.502, 10.385], [7.443, 0.865, 2.476], [1.899, 1.767, 5.627], [2.119, 5.01, 4.047], [7.371, 9.259, 4.869], [4.915, 6.928, 2.049], [5.187, 6.378, 9.355], [7.876, 7.279, 10.388], [6.835, 4.233, 1.489], [2.129, 6.959, 10.092], [7.517, 6.002, 4.094], [9.442, 8.65, 1.919], [10.407, 6.853, 4.836], [9.765, 0.804, 6.804]], "O": [[1.904, 8.421, 0.608], [6.175, 0.035, 3.823], [7.13, 5.601, 9.115], [3.686, 8.114, 5.862], [5.911, 2.604, 8.77], [0.211, 5.457, 3.4], [8.395, 9.233, 0.204], [1.379, 9.39, 8.454], [4.75, 8.863, 2.009], [6.007, 7.305, 7.484], [9.103, 5.249, 5.244], [3.977, 10.639, 9.991], [0.775, 3.218, 0.998], [3.072, 6.623, 2.981], [3.148, 3.772, 2.66], [8.318, 9.875, 3.102], [9.52, 6.985, 0.697], [1.337, 6.048, 5.64], [6.651, 6.3, 0.975], [5.874, 9.892, 6.135], [3.839, 4.993, 5.146], [1.435, 6.008, 1.023], [2.439, 9.238, 3.039], [8.616, 7.676, 8.573], [8.142, 7.553, 5.659], [8.46, 4.123, 0.326], [4.03, 6.187, 0.269], [6.845, 0.863, 0.555], [6.446, 0.07, 8.896], [0.486, 6.937, 9.009], [6.064, 8.085, 9.965], [0.056, 0.892, 5.011], [1.358, 0.491, 10.736], [2.227, 4.985, 9.348], [10.664, 10.241, 1.94], [9.39, 4.565, 7.967], [3.6, 7.642, 8.827], [6.603, 5.279, 5.802], [6.571, 2.639, 2.824], [8.483, 10.36, 6.028], [0.307, 8.085, 3.179], [2.357, 3.244, 6.939], [9.635, 10.197, 8.429], [0.9, 1.148, 7.464], [8.418, 4.618, 2.861], [0.349, 8.865, 5.871], [5.858, 7.597, 4.229], [10.145, 6.734, 6.865], [8.457, 1.539, 8.215], [3.444, 10.67, 7.446], [2.35, 10.548, 5.149], [5.321, 3.546, 0.3], [8.552, 2.165, 5.777], [1.592, 0.956, 2.666], [3.323, 2.294, 9.422], [8.78, 7.345, 3.324], [5.16, 2.544, 6.299], [9.405, 1.4, 10.641], [3.56, 1.792, 4.336], [5.801, 5.238, 3.068], [1.08, 3.278, 4.601], [4.534, 5.263, 7.751], [3.926, 1.457, 1.32], [9.292, 1.771, 2.586]], "Y": [[2.848, 4.025, 0.382], [0.723, 5.093, 7.637], [9.657, 3.219, 4.28], [2.998, 10.224, 1.089], [4.38, 9.637, 4.193], [8.046, 3.451, 9.207], [5.116, 3.406, 4.323], [5.147, 9.3, 8.27], [6.694, 1.109, 6.824], [10.269, 5.026, 1.367]]}}, "run_times": ["melt and quench on the learned potential PET-MAD-S 1.6 (with VASP's single points, to correct its pressure), 6 runs (99 to 102 atoms): 6,917 to 8,078 s each on 4 vCPUs (AMD EPYC).", "r²SCAN+rVV10 relaxation in VASP, 6 runs (99 to 102 atoms): 327 to 789 s each on 16 vCPUs (AMD EPYC, Intel Xeon).", "r²SCAN response to a field in VASP, 4 runs (99 to 102 atoms): 877 to 1,920 s each on 16 vCPUs (AMD EPYC, Intel Xeon).", "r²SCAN+rVV10 force constants in VASP, 4 runs (99 to 102 atoms): 522 to 678 s each on 16 vCPUs (AMD EPYC).", "r²SCAN+rVV10 elastic constants in VASP, 5 runs (99 to 102 atoms): 1,190 to 2,556 s each on 16 vCPUs (AMD EPYC).", "HSE06 levels in VASP, 4 runs (99 to 102 atoms): 179 to 480 s each on 16 vCPUs (AMD EPYC, Intel Xeon).", "r²SCAN optical spectrum in VASP, 4 runs (99 to 102 atoms): 712 to 862 s each on 16 vCPUs (AMD EPYC, Intel Xeon).", "r²SCAN+rVV10 elastic constants in VASP, with no result: 1,196 s on 16 vCPUs (AMD EPYC)."]}